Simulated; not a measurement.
{"material": "amorphous Si₈₅Al₉Sr₆ oxide", "nominal_atomic_percent": {"Al": 3.11, "O": 65.46, "Si": 29.36, "Sr": 2.07}, "how_its_cells_were_made": "The learned potential PET-MAD-S 1.6 cooled 6 melts of about 100 atoms (starting temperature 4400 to 4500 K) at 96 to 99 K/ps, with its pressure corrected to DFT's, to 45% of their starting temperature, and then to 300 K in a few ps. VASP, in r²SCAN+rVV10 without spin, then relaxed each glass's atoms and volume at 0 K. Springs kept the hot anions from pairing. So fast a quench leaves more disorder than a real glass has, and the composition may really crystallise or unmix.", "cells": 6, "density": {"method": "The volume that VASP's r²SCAN+rVV10 gave after the learned potential's quench.", "known_error": "It was 4% from the measured density (root mean square) in 45 oxide glasses and dense films.", "g_per_cm3": 2.44}, "thermal_conductivity": {"method": "Calculated by the harmonic theory of Allen and Feldman, in r²SCAN+rVV10 without spin, by our plane-wave PAW DFT code. That relaxed each cell's atoms again at its volume, to 0.003 eV/Å, and found its force constants by perturbation theory, at 500 eV and Γ. They were interpolated to 4×4×4 wavevectors, with the long-ranged forces of the Born charges. A mode's diffusivity sums its couplings to the others by the heat flux, and we gave that sum's delta function a Gaussian's standard deviation of 1.4 to 1.5 meV, which is four spacings of the lower half of the modes. The modes have Bose–Einstein statistics, and the structure is frozen at every temperature. Anharmonicity, the long free paths of sound waves, any electrons' heat and a film's interfaces are left out.", "known_error": "It usually reads low, and it failed its check on films. For about 55 bulk oxide glasses at room temperature, it gave a median 0.8 of the measured value, and 0.65 to 1.1 for eight in ten. About a quarter of those were measured as diffusivities, which we multiplied by our own heat capacities. For 19 oxide and nitride films the median was 0.8 too, but that range was 0.5 to 1.6, and it predicted the changes between one laboratory's films no better than assuming none. In–Zn and In–Ga–Zn oxides read 0.45 to 0.75, and no oxide of Hf or Zr could be checked. Other temperatures are nearly unchecked, and the cold values can be much lower still, as Si₃N₄'s was at 100 K.", "numerical_tests": "In tests on three to fourteen oxide cells each, other k-points, a higher cutoff or HSE06 moved the value at 300 K by under 2%. Twice the atoms moved Al₂O₃'s by 2%, and SiO₂'s by −1 ± 8%. VASP's force constants, with our own sum, agreed within 3% in two cells.", "at_300_k_w_per_m_k": 0.895, "its_standard_error_over_the_cells": 0.01, "by_cell_at_300_k_w_per_m_k": {"1": 0.873, "2": 0.915, "3": 0.89, "4": 0.884, "5": 0.94, "6": 0.869}, "thermal_diffusivity_at_300_k_mm2_per_s": 0.522, "by_temperature_w_per_m_k": {"100 K": 0.441, "150 K": 0.616, "200 K": 0.738, "250 K": 0.828, "300 K": 0.895, "400 K": 0.989, "500 K": 1.05, "600 K": 1.09}}, "minimum_thermal_conductivity": {"method": "Cahill and Pohl's formula, for comparison, with the speeds of sound from Voigt's averages of VASP's r²SCAN+rVV10 elastic constants. For those a learned potential proposed how the ions follow a strain.", "known_error": "For about 75 oxides and nitrides, the value at 300 K was a median 1.0 times the measured one, and 0.7 to 1.6 for eight in ten. Such cells' Young's moduli average about a fifth under the measured ones, so the speeds are probably a tenth low.", "longitudinal_and_transverse_speeds_km_per_s": [5.68, 3.44], "at_300_k_w_per_m_k": 1.0, "at_high_temperature_w_per_m_k": 1.2}, "thermodynamics": {"method": "Our harmonic sums over the same r²SCAN+rVV10 modes of our DFT code, at constant volume.", "known_error": "They weren't checked against measurements. They leave out anharmonicity, expansion, the glass transition and the configurational entropy.", "heat_capacity_j_per_g_k": {"100 K": 0.256, "150 K": 0.399, "200 K": 0.518, "250 K": 0.619, "300 K": 0.703, "400 K": 0.831, "500 K": 0.919, "600 K": 0.978}, "vibrational_entropy_at_300_k_j_per_k_and_mole_of_atoms": 14.6, "zero_point_energy_mev_per_atom": 101.0}, "vibrations": {"method": "Our sums over the same harmonic r²SCAN+rVV10 modes and Allen–Feldman diffusivities of our DFT code, with the cells pooled. A participation ratio is 1 where all atoms share a mode's energy equally.", "known_error": "They weren't checked against measurements. In four cells of various glasses, VASP's wavenumbers agreed within about 5 cm⁻¹ (root mean square). So small a cell describes the lowest band poorly, and overstates a localised mode's participation ratio.", "columns": ["per cent of the modes", "their mean diffusivity in mm²/s", "per cent of the conductivity at 300 K", "their mean participation ratio at Γ", "per cent of the infrared intensity at Γ, by the Born charges of every cell"], "by_wavenumber_per_cm": {"0 to 100": [6.6, 0.856, 17.6, 0.33, 0.2], "100 to 200": [11.9, 0.751, 27.1, 0.47, 0.6], "200 to 300": [11.9, 0.606, 20.4, 0.49, 1.2], "300 to 400": [13.2, 0.462, 15.3, 0.48, 4.3], "400 to 500": [11.9, 0.339, 8.9, 0.45, 10.9], "500 to 600": [5.4, 0.279, 2.8, 0.39, 2.6], "600 to 700": [5.4, 0.343, 2.8, 0.35, 3.7], "700 to 800": [6.9, 0.284, 2.3, 0.32, 5.8], "800 to 900": [5.7, 0.157, 0.9, 0.22, 6.3], "900 to 1000": [3.6, 0.064, 0.2, 0.08, 13.0], "1000 to 1100": [8.6, 0.188, 0.9, 0.2, 35.3], "1100 to 1200": [7.2, 0.279, 0.8, 0.22, 13.6], "1200 to 1300": [1.8, 0.203, 0.1, 0.08, 2.4]}}, "dielectric_response": {"method": "Perturbation theory in r²SCAN+rVV10 by our DFT code, on a shifted 2×2×2 mesh, with the ions' part from the harmonic modes at Γ. One soft mode can dominate that part in a cell, so these are medians over every cell.", "known_error": "These weren't themselves checked against measurements. In 356 oxide cells both constants were a median 2% above those of a method in VASP, whose static constant erred by about 25% against measured oxides. That one was 1.6 to 1.8 times too high for five of nine films with much La or Zr, and only 0.4 to 0.6 of the four highest measured constants, those of Nb₂O₅, SrTa₂O₆, LaLuO₃ and a bismuth borate.", "electronic_dielectric_constant": 2.24, "static_dielectric_constant": 4.78, "mean_born_charges_e": {"Al": 2.66, "O": -1.63, "Si": 3.18, "Sr": 2.4}}, "run_times": ["r²SCAN+rVV10 relaxation, perturbation theory with a field and Allen–Feldman sums in our DFT code, 6 runs (98 to 101 atoms): 375 to 499 s each on 16 vCPUs (AMD EPYC)."]}